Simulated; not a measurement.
{"formula": "Ba3Nb2O2(PO4)4", "space_group": "P-1", "property": "point defect", "of": {"defect": "interstitial H"}, "method": {"name": "DD-RSH-CAM supercell at one k-point, with the atoms held where r²SCAN left them after a search in PBEsol, and corrected for its size", "program": "VASP 6.6.1, with our DFT code for the band gap and the permittivities, and pydefect 0.10.1 for the correction", "known_error": "This sort of defect wasn't checked systematically, but donors' levels deeper than 0.1 eV were 0.4 eV from measured ones on average, and anion vacancies' 0.2 eV."}, "notes": ["Charges from +1 to −1 were calculated, in a supercell of 81 atoms whose images lie 11.1 Å apart. There, at one mean-value k-point, away from Γ, VASP relaxed eleven defect structures with PBEsol, and then, with r²SCAN, the best at each charge that the defect held. A relaxation stops, often at its first step in the second functional, once it is predicted to gain under 4 meV more in the first or 8 meV in the second, and that gain is counted. One that runs out of steps may have up to 50 meV left. The size correction (after Kumagai and Oba) uses a static permittivity of 8.2 to 12.4 by axis.", "VASP then ran DD-RSH-CAM on three of the defect's structures and on the perfect cell, with the atoms held. Those are the states that were stable in r²SCAN or might become so, and the hybrid hasn't tested any other charge. The valence-band top is the perfect cell's highest level, moved by r²SCAN's step from its k-point to the true top, and the gap of 7.2 eV is DD-RSH-CAM's by our DFT code. DD-RSH-CAM's share of exact exchange falls from 100% at short range to 33% at long range, which is the inverse of the crystal's electronic permittivity, and is half way between at 0.4 Å. Where a band edge is made of d levels whose shell isn't full, DD-RSH-CAM's gap can be far too wide: by 1 to 3 eV in the monoxides from MnO to NiO (Liu et al., 2020, J. Phys.: Condens. Matter 32, 015502). In our tests it is 0.7 eV too wide in TiO₂, whose shell is empty, and in LiCoO₂, whose cobalt has no moment, it is 6.5 eV where HSE06 gives 4.2.", "Only its likeliest places were calculated, so a lower one may have been missed. Only the nearest neighbours are listed, so longer bonds may be left out.", "The remaining notes are on the crystal's structure and ground state.", "In a wide-gap oxide of Ti, V, Nb, Ta, Mo or W, the gap in r²SCAN is typically 0 to 15% below the measured edge of absorption, by our tests."], "caution": "Some of these results are doubtful; see the notes after them.", "structure": {"cell": {"a": 4.943, "b": 8.986, "c": 9.564, "alpha": 87.42, "beta": 79.97, "gamma": 78.92}, "sites": [["Ba", "1a", 0, 0, 0], ["Ba", "2i", 0.5056, 0.7706, 0.4067], ["Nb", "2i", 0.2339, 0.6162, 0.7714], ["P", "2i", 0.2034, 0.6306, 0.1396], ["P", "2i", 0.3188, 0.1232, 0.2793], ["O", "2i", 0.034, 0.7525, 0.2406], ["O", "2i", 0.0462, 0.1871, 0.2169], ["O", "2i", 0.0652, 0.4902, 0.1396], ["O", "2i", 0.249, 0.0676, 0.4304], ["O", "2i", 0.232, 0.5691, 0.5956], ["O", "2i", 0.2558, 0.6919, 0.9878], ["O", "2i", 0.4677, 0.2608, 0.2865], ["O", "2i", 0.4881, 0.5718, 0.1913], ["O", "2i", 0.4935, 0.0011, 0.1797]], "relaxed_in": "r²SCAN", "starting_structure": "a measured one from the Crystallography Open Database"}, "values": {"host_band_gap_eV": 7.21, "stable_charges": [1, 0, -1], "transition_levels": [{"charges": "+1/0", "above_valence_band_eV": 4.52, "below_conduction_band_eV": 2.69}, {"charges": "0/-1", "above_valence_band_eV": 6.99, "below_conduction_band_eV": 0.22}]}, "ground_state": {"method": "r²SCAN", "program": "our DFT code", "energy_above_hull_meV_per_atom": 0, "magnetic_order": "none"}, "notes_on_the_results": {"notes": ["As the Fermi level rises through the gap, the defect's charge goes from +1 to 0, then −1. (+1/0) lies 4.52 eV above the valence-band top and 2.69 eV below the conduction-band bottom. (0/−1) lies 6.99 eV above the valence-band top and 0.22 eV below the conduction-band bottom.", "Counting from the valence-band top, the study from r²SCAN's energies, in HSE06's gap of 4.9 eV, has (+1/0) at 3.60 eV; (0/−1) at 4.58 eV. That puts (+1/0) 1.30 eV and (0/−1) 0.31 eV below HSE06's conduction-band bottom.", "At a charge of +1, it has 1 O at 0.98 Å. At a charge of 0, with one unpaired electron and 94% of the atoms' spin on one Nb, it has 1 O at 0.97 Å. At a charge of −1, it has 1 Nb at 1.76 Å, and one O atom has moved 0.9 Å away from it.", "At a charge of 0, DD-RSH-CAM leaves a force of 1.1 eV/Å, net of any in the perfect cell, on an atom, so that state might gain up to some tenths of an eV by relaxing.", "In the study in r²SCAN, the last electron at a charge of −1 is bound hardly more deeply, if at all, than one that traps itself in the perfect crystal, which gains 0.99 eV with its self-interaction avoided. So it may belong or pass to the host, and that charge may not be stable."]}, "run_times": {"this_property": ["Our DFT code, r²SCAN DFPT permittivity and Born charges with their ground state (27 atoms, 24 k-points, further k-points of its own for the field's response): 26 s on 16 vCPUs (AMD EPYC).", "Our DFT code, RPA@r²SCAN dielectric matrix at one q-point with its ground state (27 atoms, 2 k-points, 1,712 empty bands, 150 eV screening cutoff): 58 s on 16 vCPUs (AMD EPYC).", "Our DFT code, DD-RSH-CAM single point (27 atoms, 16 k-points): 2.5 min on 16 vCPUs (AMD EPYC).", "Our DFT code, DD-RSH-CAM's screened stand-in single point with band energies (27 atoms, 16 k-points, bands at 1 k-point): 3.4 min on 16 vCPUs (AMD EPYC).", "Our DFT code, r²SCAN single point (27 atoms, 24 k-points): 17 s on 4 vCPUs (AMD EPYC).", "Our DFT code, HSE06 single point with band energies (27 atoms, 16 k-points, bands at 1 k-point): 2.6 min on 16 vCPUs (AMD EPYC).", "Our DFT code, r²SCAN single point with band energies (27 atoms, 54 k-points, bands at 4 k-points): 11 s on 16 vCPUs (AMD EPYC).", "Our DFT code, r²SCAN DFPT Γ-point phonons, permittivity and Born charges with their ground state (27 atoms, 24 k-points, further k-points of its own for the field's response): 68 s on 16 vCPUs (AMD EPYC).", "pydefect, finite-size charge corrections, 13 runs: 2 to 4 s each on 4 vCPUs (AMD EPYC), summing to 35 s.", "Its runs, timed or not, include those on the perfect crystal, and the semilocal search for the defect's structures."]}}